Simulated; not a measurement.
{"material": "amorphous In₉₂W₈ oxide", "nominal_atomic_percent": {"In": 35.11, "O": 61.83, "W": 3.05}, "how_its_cells_were_made": "The learned potential PET-MAD-S 1.6 cooled 6 melts of about 100 atoms (starting temperature 3000 to 3500 K) at 66 to 76 K/ps, with its pressure corrected to DFT's, to 45% of their starting temperature, and then to 300 K in a few ps. VASP, in r²SCAN+rVV10 without spin, then relaxed each glass's atoms and volume at 0 K. Springs kept the hot anions from pairing. So fast a quench leaves more disorder than a real glass has, and the composition may really crystallise or unmix.", "cell": "Number 5 of 6. One cell's values scatter about the glass's.", "atoms_in_the_cell": {"In": 34, "O": 60, "W": 3}, "structure": {"method": "A learned potential's quench, last relaxed in r²SCAN+rVV10 by our DFT code.", "cubic_cell_side_angstrom": 10.899, "positions_angstrom": {"In": [[10.37, 7.87, 5.33], [1.85, 2.3, 6.28], [10.02, 0.46, 10.78], [2.76, 8.25, 7.42], [6.72, 5.19, 3.12], [7.27, 0.98, 8.75], [1.04, 3.25, 10.56], [9.83, 6.26, 2.21], [10.6, 10.9, 7.62], [7.48, 2.36, 4.59], [3.09, 5.92, 10.47], [2.33, 6.81, 4.55], [4.56, 4.72, 5.5], [2.11, 10.5, 4.64], [4.7, 0.47, 6.72], [5.41, 8.04, 5.36], [1.23, 5.32, 7.76], [9.5, 5.78, 10.06], [8.84, 3.37, 1.1], [7.09, 0.62, 1.18], [4.21, 3.24, 0.97], [1.77, 4.08, 2.9], [3.99, 3.1, 8.64], [9.52, 3.28, 7.71], [0.36, 8.46, 9.77], [7.77, 8.67, 2.48], [10.1, 4.47, 4.78], [6.25, 5.91, 0.09], [2.28, 0.29, 9.73], [0.44, 9.04, 2.07], [4.62, 1.6, 3.55], [7.84, 10.4, 5.61], [10.21, 1.31, 3.13], [8.19, 8.62, 8.32]], "O": [[3.33, 1.27, 5.15], [9.71, 8.15, 3.3], [4.78, 4.6, 10.03], [5.41, 4.83, 1.66], [6.78, 7.84, 9.92], [6.09, 0.78, 5.04], [0.77, 10.81, 3.03], [1.98, 7.08, 9.13], [10.42, 4.79, 0.82], [8.35, 5.14, 8.13], [8.33, 3.8, 5.87], [6.99, 8.95, 4.4], [2.3, 4.35, 9.18], [0.77, 0.58, 5.97], [0.42, 1.41, 9.27], [3.78, 9.81, 0.11], [5.63, 1.92, 7.99], [9.09, 6.21, 5.62], [6.32, 6.06, 4.92], [3.83, 9.54, 5.98], [8.92, 1.38, 7.56], [3.21, 5.11, 3.99], [9.82, 7.31, 8.76], [3.07, 2.53, 2.57], [1.13, 6.93, 6.44], [10.64, 2.1, 1.09], [3.03, 2.12, 10.47], [5.86, 9.24, 1.48], [9.47, 9.3, 6.54], [2.38, 8.11, 1.71], [2.31, 4.57, 0.94], [0.37, 2.93, 3.96], [9.01, 0.95, 4.8], [1.44, 9.66, 8.32], [5.4, 1.58, 1.62], [8.74, 4.57, 3.08], [8.15, 2.01, 2.53], [3.03, 1.2, 7.89], [0.3, 3.83, 6.53], [5.74, 3.44, 4.18], [4.51, 8.9, 8.62], [1.32, 8.58, 4.37], [3.15, 3.86, 6.76], [6.87, 10.18, 7.46], [10.52, 7.6, 0.68], [4.44, 7.76, 3.39], [6.3, 10.55, 10.16], [3.65, 10.32, 2.96], [7.0, 7.35, 7.06], [3.87, 6.84, 6.17], [7.61, 6.73, 1.81], [4.56, 7.38, 0.27], [7.87, 4.69, 10.72], [6.0, 4.69, 7.05], [8.19, 1.66, 10.55], [9.47, 10.01, 9.26], [8.75, 10.3, 1.53], [0.51, 5.79, 3.65], [0.84, 10.1, 0.16], [10.64, 4.29, 9.11]], "W": [[7.48, 5.63, 6.64], [5.3, 9.03, 10.19], [4.0, 8.85, 2.02]]}}, "density": {"method": "The volume that VASP's r²SCAN+rVV10 gave after the learned potential's quench.", "known_error": "It was 4% from the measured density (root mean square) in 45 oxide glasses and dense films.", "g_per_cm3": 6.95}, "thermal_conductivity": {"method": "Calculated by the harmonic theory of Allen and Feldman, in r²SCAN+rVV10 without spin, by our plane-wave PAW DFT code. That relaxed the cell's atoms again at its volume, to 0.003 eV/Å, and found its force constants by perturbation theory, at 500 eV and Γ. They were interpolated to 4×4×4 wavevectors, with the long-ranged forces of the Born charges. A mode's diffusivity sums its couplings to the others by the heat flux, and we gave that sum's delta function a Gaussian's standard deviation of 1 meV, which is four spacings of the lower half of the modes. The modes have Bose–Einstein statistics, and the structure is frozen at every temperature. Anharmonicity, the long free paths of sound waves, any electrons' heat and a film's interfaces are left out.", "known_error": "It usually reads low, and it failed its check on films. For about 55 bulk oxide glasses at room temperature, it gave a median 0.8 of the measured value, and 0.65 to 1.1 for eight in ten. About a quarter of those were measured as diffusivities, which we multiplied by our own heat capacities. For 19 oxide and nitride films the median was 0.8 too, but that range was 0.5 to 1.6, and it predicted the changes between one laboratory's films no better than assuming none. In–Zn and In–Ga–Zn oxides read 0.45 to 0.75, and no oxide of Hf or Zr could be checked. Other temperatures are nearly unchecked, and the cold values can be much lower still, as Si₃N₄'s was at 100 K.", "at_300_k_w_per_m_k": 0.754, "along_x_y_and_z_at_300_k_w_per_m_k": [0.747, 0.774, 0.74], "by_temperature_w_per_m_k": {"100 K": 0.422, "150 K": 0.556, "200 K": 0.648, "250 K": 0.711, "300 K": 0.754, "400 K": 0.805, "500 K": 0.833, "600 K": 0.849}}, "dielectric_response": {"method": "Perturbation theory in r²SCAN+rVV10 by our DFT code, on a shifted 2×2×2 mesh, with the ions' part from the harmonic modes at Γ. One soft mode can dominate that part in a cell.", "known_error": "These weren't themselves checked against measurements. In 356 oxide cells both constants were a median 2% above those of a method in VASP, whose static constant erred by about 25% against measured oxides. That one was 1.6 to 1.8 times too high for five of nine films with much La or Zr, and only 0.4 to 0.6 of the four highest measured constants, those of Nb₂O₅, SrTa₂O₆, LaLuO₃ and a bismuth borate.", "electronic_dielectric_constant": 4.47, "static_dielectric_constant": 17.6, "mean_born_charges_e": {"In": 3.31, "O": -2.17, "W": 5.88}}, "run_times": ["r²SCAN+rVV10 relaxation, perturbation theory with a field and Allen–Feldman sums in our DFT code (97 atoms): 599 s on 16 vCPUs (AMD EPYC)."]}